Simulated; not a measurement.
{"material": "Nb₃Te on Ge(111)", "family": "metallic compounds on silicon and germanium", "design": {"semiconductor": "Ge", "face": "(111)", "contact": "Nb3Te"}, "name": "Nb₃Te on Ge(111)", "semiconductor": "Ge", "semiconductor_face": "(111)", "contact": "Nb3Te", "contact_structure": "relaxed from COD 1523365", "contact_space_group": "Pm-3n", "spin": "none, so any magnetic order is left out", "terminating_element": null, "segregated_element": null, "method": "Periodic cells of alternating semiconductor and contact, each with two interfaces and its own orientation of the contact, which takes the strain. The learned potential PET-MAD chose each cell's endings and arrangement. Our DFT code then relaxed all but the semiconductor's middle in r²SCAN (PAW, 480 eV). A barrier joins r²SCAN's Fermi level to the bulk's HSE06 band edges through the electrostatic potential in that middle, with spin–orbit coupling in the valence edge. It and the interface energy are means of the cell's two interfaces. The interface energy is against the bulk semiconductor and the strained contact, whose strain energy is the learned potential's, at the chemical potentials given, which are in the middle of any range that is left free, and against the pure element for any added atoms. That with no reservoir has each cell at the potentials that favour it least, of those that the two crystals allow. A relaxation has settled once its forces are under 0.12 eV/Å and the next step promises under 0.03 eV, or once they are under 0.35 eV/Å and two steps have gained under 0.03 eV.", "check_against_measurements": {"summary": "This method failed its comparison with measurements on such contacts. Against published barriers of 12 compound contacts on Si and Ge, half of them sputtered nitrides and most with one reading, it was 0.30 eV off (root mean square). The difference between two contacts was 0.36 eV off, which is worse than the 0.26 eV of predicting none, and had the right sign in only 7 of 18 pairs that differ by 0.2 eV or more. Three of the nitrides, including the worst miss, had an amorphous layer at the interface, which the calculation lacks, but it fails without them too. SiGe and interface energies are unchecked. So these values are this method's, and aren't known to be a real contact's.", "properties": {}}, "known_limit": "In the comparison with measurements, six of the seven contacts on Ge whose electron barriers were calculated under 0.35 eV measure 0.49 to 0.60 eV. So a low calculated electron barrier on Ge, or a high one for holes, is probably not a real contact's.", "notes": ["with one cell, the barrier is that of the arrangement found, and another search could give a different one", "every interface is clean and at 0 K; the search lets the outer 3 to 4 Å of each crystal mix, which for a reactive metal can take up most or all of the contact, as that may be only 11 Å thick", "the search is short and can miss the lowest arrangement, and the barriers have no image lowering or band bending", "the k-mesh is shifted to leave out the zone's centre, so states at a band's very edge aren't sampled; a negative barrier means that the Fermi level lies in the band, and its size is rough", "VASP supplied the band edges' small steps from the k-mesh to the true extrema, and the spin–orbit shift"], "electron_barrier_eV": 0.49, "hole_barrier_eV": 0.16, "hse06_band_gap_eV": 0.65, "interface_energy_J_per_m2": 0.53, "interface_energy_with_no_reservoir_J_per_m2": 0.62, "values_are": "means over the cells", "cells_without_a_result": 0, "barrier_standard_error_eV": 0.14, "barrier_standard_error_is": "from the 0.14 eV by which such a contact's cells usually scatter", "chemical_potentials_against_the_elements_eV": {"Ge": 0.0, "Nb": -0.15, "Te": -0.46}, "cells": [{"contact_face": "(111)", "contact_strains_percent": [-6.7, -6.7], "area_angstrom2": 41.8, "formula": "Ge42Nb24Te9", "electron_barrier_eV": 0.49, "hole_barrier_eV": 0.16, "interface_energy_J_per_m2": 0.53, "k_mesh": [4, 4, 1], "largest_force_eV_per_angstrom": 0.084, "relaxation_settled": true, "thickest_mixed_layer_angstrom": 0.0, "contact_atoms": 33, "contact_atoms_over_3.6_angstrom_from_the_semiconductors": 25, "structure_from_the_learned_potential": {"lattice_angstrom": [[0.0, 6.951, 0.0], [-6.02, -3.476, 0.0], [1.993, 1.161, 37.992]], "species": ["Te", "Nb", "Nb", "Nb", "Te", "Nb", "Nb", "Nb", "Te", "Ge", "Ge", "Ge", "Ge", "Ge", "Ge", "Ge", "Ge", "Ge", "Ge", "Ge", "Ge", "Ge", "Ge", "Ge", "Ge", "Ge", "Ge", "Ge", "Ge", "Ge", "Ge", "Ge", "Ge", "Ge", "Ge", "Ge", "Ge", "Ge", "Ge", "Ge", "Ge", "Ge", "Ge", "Ge", "Ge", "Ge", "Ge", "Ge", "Ge", "Ge", "Ge", "Te", "Nb", "Nb", "Nb", "Te", "Nb", "Nb", "Nb", "Te", "Nb", "Nb", "Nb", "Te", "Nb", "Nb", "Nb", "Te", "Nb", "Nb", "Nb", "Te", "Nb", "Nb", "Nb"], "cartesian_positions_angstrom": [[-6.01, 1.156, -15.735], [-1.953, 2.856, -14.976], [-0.547, 0.267, -14.978], [-3.492, 0.343, -14.976], [-4.005, 4.631, -14.144], [-5.9, -0.483, -13.24], [-1.469, 5.358, -13.242], [-4.641, 2.072, -13.241], [-1.997, 1.158, -12.592], [-4.804, 0.308, -10.972], [-5.878, 2.633, -10.979], [-1.334, 4.012, -10.976], [-6.004, 3.432, -8.649], [-1.968, 3.504, -8.65], [-4.047, 0.014, -8.646], [-2.0, 1.159, -7.858], [-4.008, 4.633, -7.831], [-6.014, 1.159, -7.712], [-2.007, 1.158, -5.325], [-4.013, -2.317, -5.325], [0.0, 4.634, -5.325], [0.0, 2.317, -4.506], [-2.007, 5.793, -4.506], [-4.013, 2.317, -4.506], [0.0, 2.317, -2.048], [-2.007, -1.158, -2.048], [-4.013, 2.317, -2.048], [-4.013, 0.0, -1.229], [0.0, 6.951, -1.229], [-2.007, 3.476, -1.229], [-4.013, 0.0, 1.229], [0.0, 0.0, 1.229], [-2.007, 3.476, 1.229], [-2.007, 1.158, 2.048], [-4.013, 4.634, 2.048], [0.0, 4.634, 2.048], [-2.007, 1.158, 4.506], [-4.013, -2.317, 4.506], [0.0, 4.634, 4.506], [0.0, 2.317, 5.325], [-2.007, 5.793, 5.325], [-4.013, 2.317, 5.325], [-6.021, -1.158, 7.713], [-2.008, 5.795, 7.832], [-4.015, 2.318, 7.859], [-1.967, 3.462, 8.647], [-0.01, 0.046, 8.649], [-4.051, -0.028, 8.648], [-0.138, 0.845, 10.978], [-4.684, -0.535, 10.979], [-1.215, 3.17, 10.978], [-4.015, 2.317, 12.584], [-4.548, -1.887, 13.237], [-0.114, 3.966, 13.238], [-1.372, 1.403, 13.239], [-2.013, -1.157, 14.135], [-5.466, 3.208, 14.971], [-4.065, 0.618, 14.972], [-2.521, 3.126, 14.974], [-6.023, -1.158, 15.729], [-0.53, 4.94, 16.557], [-2.011, 0.549, 16.557], [-3.489, 4.938, 16.557], [-4.018, 2.317, 17.378], [-0.006, 0.613, 18.184], [-1.477, 3.17, 18.184], [-4.547, -0.308, 18.184], [-2.01, 5.793, 18.992], [-2.54, 1.465, 19.801], [-4.017, 4.021, 19.802], [-5.494, 1.464, 19.803], [-0.005, 2.316, 20.608], [-2.012, 4.085, 21.429], [-3.488, -0.304, 21.429], [-0.531, 6.645, 21.429]]}, "structure_relaxed_in_r2scan": {"lattice_angstrom": [[0.0, 6.951, 0.0], [-6.02, -3.476, 0.0], [1.982, 1.153, 37.901]], "species": ["Te", "Nb", "Nb", "Nb", "Te", "Nb", "Nb", "Nb", "Te", "Ge", "Ge", "Ge", "Ge", "Ge", "Ge", "Ge", "Ge", "Ge", "Ge", "Ge", "Ge", "Ge", "Ge", "Ge", "Ge", "Ge", "Ge", "Ge", "Ge", "Ge", "Ge", "Ge", "Ge", "Ge", "Ge", "Ge", "Ge", "Ge", "Ge", "Ge", "Ge", "Ge", "Ge", "Ge", "Ge", "Ge", "Ge", "Ge", "Ge", "Ge", "Ge", "Te", "Nb", "Nb", "Nb", "Te", "Nb", "Nb", "Nb", "Te", "Nb", "Nb", "Nb", "Te", "Nb", "Nb", "Nb", "Te", "Nb", "Nb", "Nb", "Te", "Nb", "Nb", "Nb"], "cartesian_positions_angstrom": [[-6.004, 1.165, -15.672], [-1.964, 2.86, -14.9], [-0.553, 0.28, -14.9], [-3.497, 0.333, -14.926], [-3.992, 4.657, -14.085], [-5.926, -0.518, -13.21], [-1.462, 5.351, -13.196], [-4.618, 2.141, -13.165], [-2.021, 1.135, -12.503], [-4.815, 0.366, -10.967], [-5.929, 2.636, -10.95], [-1.338, 3.987, -10.959], [-6.035, 3.453, -8.626], [-1.989, 3.501, -8.626], [-4.058, 0.026, -8.634], [-2.014, 1.162, -7.841], [-4.016, 4.638, -7.834], [-6.024, 1.162, -7.718], [-2.007, 1.158, -5.325], [-4.013, -2.317, -5.325], [0.0, 4.634, -5.325], [0.0, 2.317, -4.506], [-2.007, 5.793, -4.506], [-4.013, 2.317, -4.506], [0.0, 2.317, -2.048], [-2.007, -1.158, -2.048], [-4.013, 2.317, -2.048], [-4.013, 0.0, -1.229], [0.0, 6.951, -1.229], [-2.007, 3.476, -1.229], [-4.013, 0.0, 1.229], [0.0, 0.0, 1.229], [-2.007, 3.476, 1.229], [-2.007, 1.158, 2.048], [-4.013, 4.634, 2.048], [0.0, 4.634, 2.048], [-2.007, 1.158, 4.506], [-4.013, -2.317, 4.506], [0.0, 4.634, 4.506], [0.0, 2.317, 5.325], [-2.007, 5.793, 5.325], [-4.013, 2.317, 5.325], [-6.015, -1.161, 7.72], [-2.002, 5.79, 7.837], [-4.005, 2.315, 7.844], [-1.96, 3.45, 8.64], [0.016, 0.026, 8.632], [-4.029, -0.024, 8.632], [-0.089, 0.843, 10.96], [-4.68, -0.507, 10.968], [-1.203, 3.115, 10.977], [-3.994, 2.344, 12.52], [-4.553, -1.87, 13.208], [-0.091, 3.999, 13.223], [-1.395, 1.34, 13.179], [-2.023, -1.176, 14.103], [-5.46, 3.202, 14.917], [-4.052, 0.621, 14.918], [-2.517, 3.147, 14.944], [-6.031, -1.16, 15.69], [-0.536, 4.944, 16.513], [-2.013, 0.562, 16.532], [-3.503, 4.918, 16.528], [-4.027, 2.308, 17.352], [-0.015, 0.615, 18.16], [-1.486, 3.169, 18.144], [-4.55, -0.308, 18.144], [-2.016, 5.793, 18.96], [-2.545, 1.466, 19.778], [-4.016, 4.019, 19.761], [-5.501, 1.466, 19.778], [-0.005, 2.326, 20.57], [-2.018, 4.071, 21.388], [-3.496, -0.31, 21.407], [-0.529, 6.668, 21.392]]}}], "notes_on_the_results": {"notes": ["the search could add or remove atoms at the chemical potentials given, as if from a reservoir, and the interface energy includes what that gained; had the two crystals been their only source, with pure elements left over, the same cells would give 0.62 J/m², or less if those elements reacted in turn"]}, "run_times": ["structure search with the learned potential PET-MAD (75 atoms): 410 s on 16 vCPUs (AMD EPYC).", "r²SCAN relaxation in our DFT code (75 atoms): 62 s on 16 vCPUs (AMD EPYC).", "r²SCAN single point in our DFT code (75 atoms): 315 s on 16 vCPUs (Intel Xeon)."]}